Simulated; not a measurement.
{"formula": "CaNiCoF6", "space_group": "P4_2nm", "property": "lattice thermal conductivity", "of": {"temperature_K": 600}, "method": {"name": "the phonons' Boltzmann equation with three-phonon, four-phonon and isotope scattering but none by spins, and wave-like tunnelling between branches, on forces from r²SCAN+U", "program": "The DFT code, phono3py 4.13 and FourPhonon 1.3, with our own scripts for the force constants", "known_error": "In our tests near 300 K, some in PBEsol, crystals that were too anharmonic for this method or had imaginary modes came out at 0.3 to 4 times the measured value."}, "notes": ["The crystal is taken as perfectly ordered, and any mixing of its elements on one kind of site, as in a solid solution, would usually lower the conductivity, and greatly if their masses differ widely.", "The forces are those of the ferrimagnetic state that was calculated, at 0 K. Heat that the spins carry is left out, and so is their scattering of phonons. That scattering would lower the lattice's part, above all where the spins are disordered. In our test at 300 K, MnF₂, MnO and MnTe, and NiO and Fe₂O₃ with a U, came out at 0.7 to 1.4 times their measured conductivities, but Cr₂O₃ at 3.4 times.", "An element's sites are numbered in the order in which the structure lists them.", "Wavevectors q are in the reciprocal axes of the conventional cell.", "The remaining notes are on the crystal's structure and ground state.", "In our tests on five chlorides and bromides, the gap in r²SCAN with a U was up to 1.5 eV too narrow. We have tested no fluoride, whose gap may be several eV too narrow.", "r²SCAN+U can choose the wrong magnetic order, or give one to a crystal that really has none."], "caution": "Some of these results are doubtful; see the notes after them.", "values": {"conductivity_W_per_m_K": null}, "structure": {"cell": {"a": 4.86, "c": 9.736}, "sites": [["Ca", "2a", 0, 0, 0], ["Ni", "2a", 0, 0, 0.3329], ["Co", "2a", 0, 0, 0.6681], ["F", "4c", 0.1794, 0.1794, 0.4978], ["F", "4c", 0.2036, 0.2036, 0.1806], ["F", "4c", 0.2072, 0.2072, 0.8228]], "relaxed_in": "r²SCAN+U (U = 2.4 eV on Ni and 2.3 eV on Co)", "starting_structure": "a calculated one from the Alexandria database"}, "ground_state": {"method": "r²SCAN+U", "program": "dft", "energy_above_hull_meV_per_atom": 45, "magnetic_order": "ferrimagnetic"}, "notes_on_the_results": {"notes": ["The conductivity isn't settled, since in displacements as large as thermal motion's at 600 K the cubic forces are 32.0% of the harmonic ones, and we trust force constants of the lattice at rest only up to 30%. The fitted force constants give no imaginary phonon.", "Its phonons' widths are on average 9.0% of their frequencies, where we trust this perturbation theory only up to 8%. Without four-phonon scattering, whose calculated rates are unsure once they are so high, the mean width would be 5.4%. The solution itself came to 2.28 W/(m K), as a mean over directions. That and the figures below may be far off, and count as no values. In our tests, crystals that were too anharmonic mostly came out at 0.4 to 0.9 times their measured conductivities, but CuI at 4 times. The force constants were fitted to the forces in 78 randomly displaced supercells, with Born charges found by perturbation theory with PBEsol+U, on the crystal as relaxed in that, with a U of 3.32 eV on Co and 6.2 eV on Ni.", "By direction, the solution came to 1.98 W/(m K) in the plane of a and b, and 2.87 along c.", "The heat capacity is 3.11 MJ/(m³ K). In displacements as large as classical thermal motion's, the cubic forces are 32% of the harmonic ones. The strongest bonds set that figure, which says little of a loosely held atom. Over all the modes, most of which carry little heat, the phonons' widths are on average 9.0% of their frequencies, and would be 5.4% without four-phonon scattering. Four-phonon collisions make 28% of the scattering of those that carry the heat.", "Half of the heat is carried by phonons below 73 cm⁻¹, and nine tenths below 232, in a spectrum that reaches 526. Half is carried by free paths of over 4.3 nm, in modes that hold 1.3% of the heat capacity. Half is carried by phonons that are faster than 2.7 km/s, and half by those that live longer than 1.4 ps. These medians follow whichever modes still carry the heat, so more scattering can raise them.", "By frequency, in steps of 50 cm⁻¹ from zero, the shares of the heat are 36, 27, 12, 8, 7 and 5%, with 4% above 300. By branch, counted from the lowest at each wavevector, the first 6 carry 23, 19, 10, 5, 4 and 1%, and the other 48 together 38%.", "These are the 8 modes with the largest shares of the heat on this mesh of 405 wavevectors, each with its number of equivalent wavevectors, its frequency, speed and lifetime, and their joint share: branch 3 at q = (0, 0, 1/5), ×2, 46 cm⁻¹, 6.7 km/s, 8.1 ps, 3.7%; branch 1 at q = (1/9, 0, 0), ×4, 20 cm⁻¹, 2.7 km/s, 20 ps, 3.4%; branch 2 at q = (1/9, 0, 1/5), ×8, 39 cm⁻¹, 3.9 km/s, 5.2 ps, 3.1%; branch 2 at q = (1/9, 0, 0), ×4, 35 cm⁻¹, 4.3 km/s, 6.7 ps, 3.0%; branch 2 at q = (1/9, 1/9, 1/5), ×8, 44 cm⁻¹, 3.5 km/s, 6.0 ps, 2.6%; branch 1 at q = (1/9, 0, 1/5), ×8, 30 cm⁻¹, 2.8 km/s, 8.4 ps, 2.6%; branch 4 at q = (1/9, 0, 1/5), ×8, 61 cm⁻¹, 5.8 km/s, 1.6 ps, 2.0%; branch 7 at q = (1/9, 0, 2/5), ×8, 99 cm⁻¹, 6.0 km/s, 1.7 ps, 1.9%. The modes nearest Γ also stand for the longer waves that the mesh misses, so their shares, and those of the lowest frequencies, depend on the mesh. The four-phonon rates are sampled at random, so the lifetime and share of a mode that is scattered mostly that way can be far off.", "It would be 33% higher without four-phonon scattering, the same with one isotope of each element, and the same by relaxation times, which treat every collision as resisting the flow. Tunnelling between modes gives 37% of it, or 0.85 W/(m K), which is left out of the shares of the heat above. Our own correction for the longest sound waves, which phono3py's mesh samples poorly, gives 7% of the conductivity. In grains of 100 nm, whose walls scatter every phonon, it is 2.11 W/(m K), or 93% as much. That includes 0.85 W/(m K) of tunnelling, which was calculated again with the walls' scattering added to the modes' widths. Of the heat in those grains, tunnelling aside, half is carried below 80 cm⁻¹ and nine tenths below 249, and the lowest three branches carry 46%. With tunnelling, the conductivity within such a grain is 1.85 W/(m K) along a, 1.85 along b and 2.65 along c. Tunnelling isn't calculated again for the mean values without four-phonon scattering and with one isotope of each element, but is held at 0.85 W/(m K).", "By the fitted force constants, the lowest optical mode at Γ is 42 cm⁻¹, moving the atoms mostly perpendicular to c, with 100% of its kinetic energy on F (42% on F1 and 31% on F3); and the lowest mode of the waves that double the cell, at Z, is 41 cm⁻¹, moving the atoms mostly perpendicular to c, with 40% of its kinetic energy on F (17% on F2 and 16% on F3), 22% on Ca, 20% on Ni and 19% on Co. A mode can be low because its atoms are heavy, so these shares needn't show which atom is held most loosely.", "At 600 K its phonons are strongly damped. Heat then also shifts their frequencies, which is left out, and can change the value by a third or more.", "A separate calculation of its harmonic spectrum, by frozen waves, found no imaginary mode at its own wavevectors."]}, "run_times": {"this_property": ["Drawing of randomly displaced supercells: 3 s on 4 vCPUs (AMD EPYC).", "r²SCAN+U single point, 82 runs (spin-polarised): from 46 s (54 atoms, 2×2×2 k-mesh) to 5.2 min (90 atoms, 6 k-points) on 16 vCPUs (AMD EPYC), summing to 2.3 h.", "PBEsol+U single point, 5 runs (18 atoms, spin-polarised): from 7 s (32 k-points, light settings) to 32 s (192 k-points) on 4 vCPUs (AMD EPYC), summing to 92 s.", "PBEsol+U search for the lowest filling of the orbitals, 2 runs (18 atoms, 18 k-points, spin-polarised, light settings): 12 to 58 s each on 4 vCPUs (AMD EPYC).", "PBEsol+U relaxation (18 atoms, 75 k-points, spin-polarised, 5 steps): 12 s on 16 vCPUs (AMD EPYC).", "PBEsol+U single point with band energies, 2 runs (18 atoms, 192 k-points, spin-polarised): 15 s (bands at 22 k-points) and 20 s (bands at 49 k-points) on 16 vCPUs (AMD EPYC).", "PBEsol+U DFPT permittivity and Born charges with their ground state (18 atoms, 75 k-points, further k-points of its own for the field's response, spin-polarised): 70 s on 16 vCPUs (AMD EPYC).", "phono3py and FourPhonon, phonon Boltzmann transport with three-phonon scattering and randomly sampled four-phonon processes, after a fit of force constants to given forces (18 atoms, 405 three-phonon q-points): 3.5 min on 16 vCPUs (AMD EPYC).", "Together these used 39 vCPU-hours."]}}